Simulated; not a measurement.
{"formula": "La2PtAu3", "space_group": "Pmm2", "property": "electric field gradients and quadrupole couplings", "method": {"name": "r²SCAN", "program": "dft", "known_error": "These runs use's own PAW data, which differ from the ground state's."}, "notes": ["The gradients are for atoms at rest. Vzz is the tensor's principal value of largest size. A coupling is the size of eQVzz/h, for the isotope's tabulated quadrupole moment Q (Stone, IAEA, INDC(NDS)-0833, 2021). A site's number counts its element's sites in the structure's order.", "Spin–orbit coupling is left out, which can move the gradients at and beside Pt and Au. In our tests it moved some heavy elements' by next to nothing, and Bi's in Bi₂Se₃ by over half.", "We haven't compared a gradient at Pt with measurement, so the known error doesn't cover it."], "caution": "Some of these results are doubtful; see the notes after them.", "values": {"sites": {"La1": {"Vzz_1e21_V_per_m2": -2.53, "asymmetry": 0.2, "isotope": "139La", "quadrupole_coupling_size_MHz": 12.6, "highest_NQR_line_MHz": 2.69}, "La2": {"Vzz_1e21_V_per_m2": 5.54, "asymmetry": 0.9, "isotope": "139La", "quadrupole_coupling_size_MHz": 27.6, "highest_NQR_line_MHz": 5.4}, "Pt": {"Vzz_1e21_V_per_m2": -30.2, "asymmetry": 0.95}, "Au1": {"Vzz_1e21_V_per_m2": 33.2, "asymmetry": 0.92, "Vzz_axis": "along a", "isotope": "197Au", "quadrupole_coupling_size_MHz": 439, "highest_NQR_line_MHz": 249}, "Au2": {"Vzz_1e21_V_per_m2": 36.2, "asymmetry": 0.54, "Vzz_axis": "along a", "isotope": "197Au", "quadrupole_coupling_size_MHz": 478, "highest_NQR_line_MHz": 251}, "Au3": {"Vzz_1e21_V_per_m2": 32.3, "asymmetry": 0.65, "Vzz_axis": "along a", "isotope": "197Au", "quadrupole_coupling_size_MHz": 427, "highest_NQR_line_MHz": 228}}}, "structure": {"cell": {"a": 3.79, "b": 4.385, "c": 8.716}, "sites": [["La", "1a", 0, 0, 0], ["La", "1b", 0, 0.5, 0.4708], ["Pt", "1c", 0.5, 0, 0.3405], ["Au", "1c", 0.5, 0, 0.6496], ["Au", "1d", 0.5, 0.5, 0.1508], ["Au", "1d", 0.5, 0.5, 0.8352]], "relaxed_in": "r²SCAN", "starting_structure": "a calculated one from the Alexandria database"}, "ground_state": {"method": "r²SCAN", "program": "dft", "energy_above_hull_meV_per_atom": 27, "magnetic_order": "none"}, "notes_on_the_results": {"notes": ["By Löwdin's projections in the DFT code, Au1's d orbitals hold 9.68 electrons, and dxy + dx²−y² − (dxz + dyz)/2 − dz² is −0.03, with z along the axis of Vzz; Au2's d orbitals hold 9.62 electrons, and dxy + dx²−y² − (dxz + dyz)/2 − dz² is −0.01, with z along the axis of Vzz; Au3's d orbitals hold 9.67 electrons, and dxy + dx²−y² − (dxz + dyz)/2 − dz² is −0.02, with z along the axis of Vzz. These counts move charge from anions to cations, so they compare only between sites with like neighbours, and to about 0.03 electron. A positive imbalance makes Vzz more positive, but uneven p orbitals, which aren't counted, often outweigh it.", "The gradient at Pt is what is left of large parts that cancel.", "The gradient at Au1, Au2 and Au3 is less sure than the known error says. Those of linear gold(I) were 11 to 38% too small, and those of square-planar gold(III) up to 1.9 mm/s off, most of all where the measured one is near zero.", "At La1, La2 and Pt, a coarser mesh of k-points may change the gradient by up to a quarter, or by 0.04 × 10²¹ V/m² where it is small.", "Where the asymmetry is near 1, Vzz's sign and axis say little."]}, "run_times": {"this_property": ["r²SCAN single point with electric field gradients (6 atoms, 2,688 k-points): 1.8 min on 4 vCPUs (Intel Xeon).", "r²SCAN single point with electric field gradients on a coarser k-mesh as a check (6 atoms, 1,296 k-points): 52 s on 4 vCPUs (Intel Xeon).", "r²SCAN single point (6 atoms, 576 k-points): 31 s on 4 vCPUs (AMD EPYC).", "Together these used 13 vCPU-minutes."]}}